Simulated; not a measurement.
{"formula": "La2Cu2O2TeSe", "space_group": "P4mm", "property": "Raman spectrum", "method": {"name": "harmonic modes at Γ, from force constants, Born charges and Raman tensors by perturbation theory in r²SCAN, with Placzek's formula for a powder's areas at 532 nm and 300 K, off resonance", "program": "The DFT code, with our own scripts for the modes, their symmetries and their areas", "known_error": "In our tests on 40 insulators, half of 110 measured Raman lines were met within 1.4%, and nine in ten within 7%; the line of largest area was the one that is measured strongest in 8 of 10 crystals (whose spectra we took from memory), and no efficiency was set against a measured one."}, "notes": ["Strongest means of largest area. Widths aren't calculated, and a narrow line may stand taller.", "Only a few kinds of bond are examined in naming a mode's motion, so it may also stretch others.", "Copper's filled 3d levels lie too high in r²SCAN, which often makes the gap far too narrow, so the electrons' response may be several times too large.", "Stability away from Γ wasn't calculated.", "The values leave out spin–orbit coupling.", "The remaining notes are on the crystal's structure and ground state.", "r²SCAN binds monovalent Cu in oxides too weakly against divalent Cu and the metal, by about 0.1 eV for each Cu atom in our test against measurement. So it makes Cu₂O unstable against CuO and Cu, though the real one is stable.", "r²SCAN puts Cu's and Ag's filled d levels too high, so such a compound's gap is typically 0.6 to 1.1 eV too narrow, and can close.", "With spin–orbit coupling a gap in r²SCAN is usually too narrow, so it needn't be nearer the real one than the gap without."], "caution": "Some of these results are doubtful; see the notes after them.", "structure": {"cell": {"a": 4.117, "c": 9.111}, "sites": [["La", "1a", 0, 0, 0], ["La", "1b", 0.5, 0.5, 0.2658], ["Cu", "2c", 0.5, 0, 0.6597], ["O", "2c", 0.5, 0, 0.134], ["Te", "1a", 0, 0, 0.4768], ["Se", "1b", 0.5, 0.5, 0.8172]], "relaxed_in": "r²SCAN", "starting_structure": "a calculated one from the Open Quantum Materials Database"}, "values": {"lines_allowed_by_symmetry": 14, "strongest_line_cm-1": 101, "strongest_line_percent_of_area": 31, "strongest_line_efficiency_1e-9_per_cm_per_sr": 630, "total_efficiency_1e-9_per_cm_per_sr": 2000, "lines": [{"frequency_cm-1": 29, "symmetry": "E", "area_percent_of_strongest": null, "kinetic_energy_and_motion": "Cu 65%, Se 17%, Te 16%"}, {"frequency_cm-1": 63, "symmetry": "E", "area_percent_of_strongest": 2, "kinetic_energy_and_motion": "La 44%, Cu 39%"}, {"frequency_cm-1": 83, "symmetry": "A1", "area_percent_of_strongest": 2, "kinetic_energy_and_motion": "La 50%, Cu 23%, Te 18%"}, {"frequency_cm-1": 101, "symmetry": "B1", "area_percent_of_strongest": 100, "kinetic_energy_and_motion": "Cu 100%"}, {"frequency_cm-1": 115, "symmetry": "E", "area_percent_of_strongest": 2, "kinetic_energy_and_motion": "Cu 36%, Te 27%, La 25%"}, {"frequency_cm-1": 120, "symmetry": "E", "area_percent_of_strongest": "<1", "kinetic_energy_and_motion": "La 72%"}, {"frequency_cm-1": 138, "symmetry": "A1", "area_percent_of_strongest": 6, "kinetic_energy_and_motion": "Cu 53%, Te 41%"}, {"frequency_cm-1": 147, "symmetry": "E", "area_percent_of_strongest": 16, "kinetic_energy_and_motion": "Se 43%, Cu 29%, Te 22%; stretches Cu–Se"}, {"frequency_cm-1": 156, "symmetry": "A1", "area_percent_of_strongest": 49, "kinetic_energy_and_motion": "Se 69%, Te 17%; stretches Cu–Se"}, {"frequency_cm-1": 192, "symmetry": "A1", "area_percent_of_strongest": 2, "kinetic_energy_and_motion": "La 88%"}, {"frequency_cm-1": 292, "symmetry": "E", "area_percent_of_strongest": "<1", "kinetic_energy_and_motion": "O 91%; stretches La–O"}, {"frequency_cm-1": 298, "symmetry": "B1", "area_percent_of_strongest": 78, "kinetic_energy_and_motion": "O 100%; stretches La–O"}, {"frequency_cm-1": 418, "symmetry": "E", "area_percent_of_strongest": 63, "kinetic_energy_and_motion": "O 100%; stretches La–O"}, {"frequency_cm-1": 426, "symmetry": "A1", "area_percent_of_strongest": "<1", "kinetic_energy_and_motion": "O 92%; stretches La–O"}], "optical_modes_by_where_symmetry_allows_them": {"Raman": "2B1", "Raman and infrared": "5A1 + 7E"}, "mean_electronic_permittivity": 7.58}, "ground_state": {"method": "r²SCAN", "program": "dft", "energy_above_hull_meV_per_atom": 9, "magnetic_order": "none"}, "notes_on_the_results": {"notes": ["Its lines under 50 cm⁻¹ aren't counted among the strongest, in the shares or in the efficiencies. They lie close to the laser's own line, and their areas go nearly as the inverse square of an unsure frequency. As calculated, and in percent of the strongest line above 50 cm⁻¹, the area is 839 at 29 cm⁻¹.", "The line at 298 cm⁻¹ is 78% as strong as the strongest, so the calculation's error could make them change places.", "In the vibration at 101 cm⁻¹, with the largest move of an atom taken as 0.1 Å, the first-order changes of length include −0.06 to +0.06 Å for Cu–Se (2.51 Å long) and −0.06 to +0.06 Å for Cu–Te (2.65 Å long).", "With a least direct gap of only 1.62 eV in r²SCAN, the Raman strengths are rough, and in our test a gap of 1.2 eV gave ZnO the wrong strongest line. They grow fast as a gap narrows, so any error in the gap shows in them, and a laser of 2.33 eV that is near the real gap, or above it, gives other strengths, by resonance.", "Polar modes are given at their transverse frequencies, with only the Raman area that is scattered within about 15 cm⁻¹ of those. Their longitudinal and oblique waves scatter at other frequencies, up to 526 cm⁻¹, and are left out of the lines, the total and the shares."]}, "run_times": {"this_property": ["r²SCAN DFPT Γ-point phonons, permittivity and Born charges with their ground state (8 atoms, 100 k-points, 324-point k-mesh for the density and further k-points of its own for the field's response): 38 s on 16 vCPUs (AMD EPYC).", "r²SCAN DFPT Raman tensors and χ⁽²⁾ with their ground state (8 atoms, 108 k-points, 500-point k-mesh for the density and further k-points of its own for the field's response): 2.6 min on 16 vCPUs (AMD EPYC).", "Together these used 51 vCPU-minutes."]}}